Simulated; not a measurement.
{"formula": "YBiO3", "space_group": "C2/m", "property": "refractive index and optical absorption", "method": {"name": "r²SCAN by independent particles, moved to HSE06's gap, without excitons, local fields, phonons or spin–orbit coupling", "program": "dft", "known_error": "In our tests on 54 crystals with direct gaps over 1.2 eV, it missed the refractive index measured below the gap by 3% on average, while Abbe numbers were about a quarter too high, and absorption near the edge was often only half the measured."}, "notes": ["If p, d or f levels of Bi form a band edge, spin–orbit coupling mixes them, which can brighten a weak or forbidden transition, though not one that parity forbids, and can shrink the spread between polarisations.", "The onsets share the error of HSE06's gap. In our tests on 56 compounds of Tl, Pb or Bi, HSE06 without spin–orbit coupling missed the measured gap by 0.5 eV on average, and was usually too wide.", "Coordinates of k are in the reciprocal axes of the conventional cell.", "The remaining notes are on the crystal's structure and ground state.", "With spin–orbit coupling a gap in r²SCAN is usually too narrow, so it needn't be nearer the real one than the gap without."], "caution": "Some of these results are doubtful; see the notes after them.", "values": {"refractive_index_at_long_wavelengths": 2.16, "electronic_permittivity": 4.67, "refractive_index_at_589_nm": 2.24, "refractive_index_at_589_nm_by_polarisation": {"at 5° from c": 2.21, "along b": 2.25, "nearly perpendicular to the bc plane": 2.25}, "birefringence_at_long_wavelengths": 0.041, "birefringence_at_589_nm": 0.045, "abbe_number": 21, "onset_of_direct_absorption_at_1_per_μm_eV": 3.94, "onset_above_band_gap_eV": 0.63, "onset_of_direct_absorption_at_10_per_μm_eV": 4.05, "direct_absorption_at_589_nm_per_μm": 0, "efficiency_of_an_ideal_solar_cell_0.5_μm_thick_by_direct_absorption_percent": 0.0}, "structure": {"cell": {"a": 12.012, "b": 4.039, "c": 6.728, "beta": 97.13}, "sites": [["Y", "4i", 0.1298, 0, 0.4111], ["Bi", "4i", 0.3681, 0, 0.1423], ["O", "4i", 0.052, 0, 0.7092], ["O", "4i", 0.1894, 0, 0.1058], ["O", "4i", 0.3304, 0, 0.466]], "relaxed_in": "r²SCAN", "starting_structure": "a calculated one from the Alexandria database"}, "ground_state": {"method": "r²SCAN", "program": "dft", "energy_above_hull_meV_per_atom": 74, "magnetic_order": "none"}, "notes_on_the_results": {"notes": ["Every transition is moved up by 0.69 eV, which makes the least direct gap 3.94 eV, as in HSE06. The band gap in HSE06 is 3.31 eV, and without phonons nothing is absorbed between the two.", "The transition across r²SCAN's least direct gap, at a point near k = (0.92, 0.37, −0.45), is weak: its Kane energy 2|p|²/m is 0.44 eV, as a mean over polarisations. The first transition at that point whose mean Kane energy is 1 eV or more lies 1.97 eV higher.", "Some polarisation reaches 1 per μm at 3.94 eV, and at 4.04 eV all of them do, a spread of 0.10 eV. The first polarisation lies along b and the last at 37° from c, 90° apart.", "Up to 11 eV, the mean ε₂, smoothed, has peaks of 6.3 at 5.9 eV and 7.1 at 7.4 eV.", "Spin–orbit coupling, which is left out, narrows the least direct gap by 0.15 eV, and may move the onsets by as much.", "The remaining notes are on the crystal's structure and ground state.", "Another structure of this formula, one built by analogy in space group C2/c, lies 23 meV per atom below the crystal.", "Without spin–orbit coupling, a wide gap in r²SCAN of an oxide of Bi is typically within about 10% of the measured edge of absorption."]}, "run_times": {"this_property": ["HSE06 single point with band energies, 2 runs (10 atoms, 72 k-points): 13 s (bands at 1 k-point) and 25 s (bands at 7 k-points) on 16 vCPUs (AMD EPYC).", "r²SCAN single point with independent-particle optics, 2 runs (10 atoms, 120 k-points): 14 s (1 k-point for the optics, 28 empty bands) and 5.9 min (44 empty bands) on 4 vCPUs (AMD EPYC).", "Together these used 35 vCPU-minutes."]}}